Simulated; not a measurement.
{"formula": "Pd2Cu5Au2", "space_group": "C2/m", "property": "Mössbauer parameters", "of": {"nucleus": "197Au"}, "method": {"name": "r²SCAN", "program": "dft", "known_error": "Those of linear gold(I) were 11 to 38% too small, and those of square-planar gold(III) up to 1.9 mm/s off, most of all where the measured one is near zero."}, "notes": ["Spin–orbit coupling is left out, which can move the gradients at and beside Au. In our tests it moved some heavy elements' by next to nothing, and Bi's in Bi₂Se₃ by over half.", "Where the asymmetry is near 1, the signs and Vzz's axis say little."], "structure": {"cell": {"a": 10.776, "b": 2.814, "c": 8.399, "beta": 105.53}, "sites": [["Pd", "4i", 0.3207, 0, 0.7795], ["Cu", "2a", 0, 0, 0], ["Cu", "4i", 0.3309, 0, 0.4558], ["Cu", "4i", 0.333, 0, 0.0934], ["Au", "4i", 0.0108, 0, 0.6762]], "relaxed_in": "r²SCAN", "starting_structure": "a calculated one from the Alexandria database"}, "values": {"sites": {"Au": {"isomer_shift_mm_per_s": null, "quadrupole_splitting_mm_per_s": 0.52, "Vzz_1e21_V_per_m2": 4.33, "asymmetry": 0.88, "Vzz_axis": "at 34° to its shortest bond (to Cu)"}}}, "ground_state": {"method": "r²SCAN", "program": "dft", "energy_above_hull_meV_per_atom": 48, "magnetic_order": "none"}, "notes_on_the_results": {"notes": ["The parameters are for atoms at rest. Velocities are for the γ ray of 77.3 keV. The splitting has the sign of eQVzz, for the ground level's tabulated quadrupole moment Q of +547 mb (Stone, IAEA, INDC(NDS)-0833, 2021).", "At Au the isomer shift comes out as +1.46 mm/s.", "At Au, a coarser mesh of k-points changes the quadrupole splitting by 0.03 mm/s.", "By Löwdin's projections in the DFT code, Au's d orbitals hold 9.75 electrons, and dxy + dx²−y² − (dxz + dyz)/2 − dz² is 0.00, with z along the axis of Vzz. These counts move charge from anions to cations, so they compare only between sites with like neighbours, and to about 0.03 electron. A positive imbalance makes Vzz more positive, but uneven p orbitals, which aren't counted, often outweigh it.", "The isomer shift is against a source in Pt, from the density at the nucleus by a straight line that is fitted to the measured shifts of 12 sites. It misses those by nearly a fifth of their range, so the shift isn't given as a value."]}, "run_times": {"this_property": ["r²SCAN single point with electric field gradients (9 atoms, 3,200 k-points): 38 s on 16 vCPUs (Intel Xeon).", "r²SCAN single point with electric field gradients on a coarser k-mesh as a check (9 atoms, 1,620 k-points): 33 s on 16 vCPUs (Intel Xeon).", "r²SCAN single point (9 atoms, 800 k-points): 34 s on 16 vCPUs (Intel Xeon).", "Together these used 28 vCPU-minutes."]}}